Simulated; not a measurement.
{"formula": "ScInMo2O8", "space_group": "P-3m1", "property": "band gap under pressure", "method": {"name": "r²SCAN+U (U = 2.7 eV on Mo), from cells of slightly less and more volume with the shape and atoms relaxed, at 0 K", "program": "dft", "known_error": "In our tests of r²SCAN on nine mostly stiff crystals without moments, the gap's dE/d ln V was on average 1.0 eV from the measured one and its dE/dP 7 meV per GPa, though a soft crystal's error per GPa can be many times that."}, "notes": ["The remaining notes are on the crystal's structure and ground state.", "In our tests on oxides, the gap in r²SCAN with a U missed measured ones by 0.5 eV on average, and was about as often too wide as too narrow."], "values": {"gap_slope_with_pressure_meV_per_GPa": -278, "gap_slope_with_log_volume_eV": 9.3, "least_direct_gap_slope_with_log_volume_eV": 9.27, "hydrostatic_bulk_modulus_GPa": 33.4}, "structure": {"cell": {"a": 5.82, "c": 7.285}, "sites": [["Sc", "1a", 0, 0, 0], ["In", "1b", 0, 0, 0.5], ["Mo", "2d", "1/3", "2/3", 0.2497], ["O", "2d", "1/3", "2/3", 0.4859], ["O", "6i", 0.1655, 0.8345, 0.1725]], "relaxed_in": "r²SCAN+U (U = 2.7 eV on Mo)", "starting_structure": "a calculated one from the Open Quantum Materials Database"}, "ground_state": {"method": "r²SCAN+U", "program": "dft", "energy_above_hull_meV_per_atom": 150, "band_gap_eV": 3.03, "magnetic_order": "none"}, "notes_on_the_results": {"notes": ["With 2% less and more volume (steps of 0.02 in ln V), and the shape and atoms relaxed, the pressure changes by +0.73 and −0.61 GPa, which is a bulk modulus of 33.4 GPa. Each 1% of volume changes a by 0.13% and c by 0.73%.", "The r²SCAN+U gap changes by −187 meV when squeezed and by +185 meV when stretched, so dE/d ln V is 9.30 eV and dE/dP is −278.2 meV per GPa.", "The least direct gap changes by −187 meV when squeezed and by +184 meV when stretched, so its dE/d ln V is 9.27 eV and its dE/dP is −277.3 meV per GPa."]}, "run_times": {"this_property": ["r²SCAN+U relaxation in a fixed cell, 5 runs (12 atoms, 240 k-points): from 8 s (1 step) to 15 s (4 steps) on 16 vCPUs (AMD EPYC), summing to 55 s.", "r²SCAN+U single point with band energies, 3 runs (12 atoms, 240 k-points, bands at 36 k-points): 14 to 21 s each on 4 vCPUs (AMD EPYC), summing to 50 s.", "Together these used 18 vCPU-minutes."]}}